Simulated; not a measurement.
{"formula": "Ca3In2Bi4", "space_group": "Pnnm", "property": "band gap", "method": {"name": "HSE06, without phonons or spin–orbit coupling, but for the values that name the coupling", "program": "dft", "known_error": "In our tests HSE06 closed several narrow gaps, of up to 0.3 eV, and an optical one of 0.75 eV. A zero can also be false where the real crystal has a lower symmetry."}, "caution": "The crystal's structure or ground state is in some doubt; see the notes after the results.", "structure": {"cell": {"a": 7.034, "b": 17.228, "c": 4.795}, "sites": [["Ca", "2a", 0, 0, 0], ["Ca", "4g", 0.3002, 0.194, 0], ["In", "4g", 0.1459, 0.4101, 0], ["Bi", "4g", 0.2108, 0.824, 0], ["Bi", "4g", 0.2673, 0.5742, 0]], "relaxed_in": "r²SCAN+rVV10", "starting_structure": "a calculated one from the Alexandria database"}, "values": {"band_gap_eV": 0.0, "band_gap_with_spin_orbit_eV": 0.0}, "ground_state": {"method": "r²SCAN+rVV10", "program": "dft", "energy_above_hull_meV_per_atom": 4, "band_gap_eV": 0.0, "band_gap_with_spin_orbit_eV": 0.0, "magnetic_order": "none"}, "notes_on_the_results": {"notes": ["The bands touch, cross or nearly do, so any gap is under 0.05 eV.", "The band edges aren't followed once the gap has closed, so how far the bands overlap or have crossed is unknown.", "When HSE06 is made self-consistent with spin–orbit coupling, any gap is still under 0.05 eV.", "The remaining notes are on the crystal's structure and ground state.", "The ground state's bands, in r²SCAN+rVV10, touch or overlap only slightly, and that functional can close a real gap.", "Spin–orbit coupling takes the ground state's density of states at the Fermi level from 0.03 to 0.10 per eV per atom."]}, "run_times": {"this_property": ["HSE06 single point with band energies (18 atoms, 24 k-points, bands at 5 k-points): 42 s on 32 vCPUs (Intel Xeon).", "HSE06+SOC single point with band energies (18 atoms, 24 k-points, bands at 3 k-points): 13 min on 8 vCPUs (Intel Xeon).", "Together these used 2.1 vCPU-hours."]}}